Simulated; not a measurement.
{"formula": "Na5V3F14", "space_group": "Cccm", "property": "band gap", "method": {"name": "HSE06, without phonons or spin–orbit coupling", "program": "dft", "known_error": "In our tests on 44 magnetic insulators of 3d metals, HSE06 missed the measured gap, mostly an edge of absorption, by 0.7 eV on average, and was usually too wide."}, "notes": ["Excitations within a partly filled d shell can absorb light far below this gap.", "Coordinates of k are in the reciprocal axes of the conventional cell.", "The remaining notes are on the crystal's structure and ground state.", "The crystal's structure is within 0.1 Å of space group P4/mnc.", "r²SCAN+U can choose the wrong magnetic order, or give one to a crystal that really has none.", "With a U, an order of the d orbitals can distort a crystal far more than it really does."], "caution": "The crystal's structure or ground state is in some doubt; see the notes after the results.", "structure": {"cell": {"a": 10.284, "b": 10.331, "c": 10.342}, "sites": [["Na", "4e", 0.25, 0.25, 0], ["Na", "8g", 0.2199, 0, 0.25], ["Na", "8h", 0, 0.2786, 0.25], ["V", "4c", 0, 0, 0], ["V", "4d", 0, 0.5, 0], ["V", "4f", 0.25, 0.75, 0], ["F", "8k", 0.25, 0.25, 0.3156], ["F", "8l", 0.0789, 0.6767, 0], ["F", "8l", 0.1778, 0.9256, 0], ["F", "16m", 0.0711, 0.1141, 0.1282], ["F", "16m", 0.1125, 0.4274, 0.1283]], "relaxed_in": "r²SCAN+U (U = 1 eV on V)", "starting_structure": "a calculated one from the Materials Cloud three-dimensional crystals database, as copied in the data set Massive Atomic Diversity"}, "values": {"band_gap_eV": 3.6, "gap_type": "indirect, but nearly direct", "valence_top_at": "zone-boundary point k = (0.5, 0.5, 0.5)", "conduction_bottom_at": "zone-boundary point k = (0.5, 0.5, 0)", "least_direct_gap_eV": 3.62, "least_direct_gap_at": "zone-boundary point k = (0.5, 0.5, 0.5)", "sizes_of_the_largest_moments_within_atomic_spheres_μB": {"V": 1.53}}, "ground_state": {"method": "r²SCAN+U", "program": "dft", "energy_above_hull_meV_per_atom": 10, "band_gap_eV": 1.8, "magnetic_order": "antiferromagnetic", "kind_of_order_is_decided_in_this_method": false}, "notes_on_the_results": {"notes": ["The remaining notes are on the crystal's structure and ground state.", "The crystal's relaxation began in space group P4/mnc with 44 atoms in the primitive cell, and didn't keep that symmetry.", "The magnetic order is undecided, since the lowest states are too close to rank with confidence."]}, "run_times": {"this_property": ["HSE06 single point with band energies (44 atoms, 16 k-points, bands at 3 k-points, spin-polarised): 93 s on 32 vCPUs (AMD EPYC)."]}}